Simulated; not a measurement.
{"formula": "Ti2GeC", "space_group": "P6_3/mmc", "property": "the elastic constants, and the bulk, shear and Young's moduli", "method": {"name": "small strains, starting from the crystal as relaxed in PBE+D3", "program": "our DFT code", "run_in": "PBE+D3", "as_run": ["Our DFT code strained the relaxed crystal, in PBE+D3."], "in_general": "The cell is strained slightly along each independent direction, its atoms are relaxed, and the elastic constants are read from the stresses, in the ground state's own method and magnetic order. The moduli are Hill's means for a dense polycrystal at 0 K. They say how a perfect crystal gives at first, and nothing of when it yields or breaks. Our DFT code, VASP or ABINIT gives the forces and stresses, and our own scripts fit the constants to them. Outside our DFT code they also relax the atoms, and they correct VASP's stress for its cutoff."}, "notes": ["Our DFT code strained the relaxed crystal, in PBE+D3."], "values": {"bulk_modulus_in_GPa": 170, "shear_modulus_in_GPa": 118, "Young's_modulus_in_GPa": 288}, "structure": {"cell": {"a": 3.048, "c": 12.875}, "sites": [["Ti", "4f", "1/3", "2/3", 0.5897], ["Ge", "2c", "1/3", "2/3", 0.25], ["C", "2a", 0, 0, 0]], "relaxed_in": "PBE+D3", "starting_structure": "a calculated one from the Materials Project"}, "notes_on_the_results": {"notes": ["Elastic constants in GPa (atoms relaxed under strains of about 2%, x along a and y in the plane of a and b): C₁₁ = 310, C₁₂ = 82.2, C₁₃ = 107, C₃₃ = 317, C₄₄ = 134.", "A polycrystal, by Hill's mean: bulk modulus 170 GPa, shear modulus 118 GPa, Young's modulus 288 GPa, Poisson's ratio 0.22."]}, "run_times": {"this_calculation": ["Our DFT code, PBE+D3 relaxation in a fixed cell for the elastic constants, 4 runs (8 atoms, 2,904 k-points): from 7 s (3 steps) to 69 s (5 steps) on 16 vCPUs (AMD EPYC), summing to 2.0 min."]}}